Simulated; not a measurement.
{"formula": "NaRu2(P2O7)2", "space_group": "P-1", "property": "Mössbauer parameters", "of": {"nucleus": "99Ru"}, "method": {"name": "r²SCAN", "program": "dft", "known_error": "In our tests its isomer shifts missed 11 measured ones by 0.06 mm/s on average, of a range of 1.9."}, "notes": ["The parameters are for atoms at rest. Velocities are for the γ ray of 89.4 keV. The coupling is eQVzz, for the excited level's tabulated quadrupole moment Q of +231 mb (Stone, IAEA, INDC(NDS)-0833, 2021). A site's number counts its element's sites in the structure's order.", "The hyperfine field rests on the calculated magnetic order, leaves out its orbital and dipolar parts, which can be as large, and isn't given as a value. In our tests on two oxides, with parallel spins, it was 0.9 and 2.9 times the measured one.", "The isomer shift is against Ru metal, from the density at the nucleus by a straight line that is fitted to the measured shifts of 11 sites. Four of those are complex ions, which we calculated in salts of our own choice. We haven't compared this nucleus's calculated couplings with measured ones.", "The gradients are those of the magnetic state, whose order, uneven filling of the orbitals or slight distortion can give a site a gradient or an asymmetry that the structure's symmetry forbids.", "The gradient at Ru depends on how its open d shell is filled, which spin–orbit coupling, left out here, can change. In our tests on four salts of Fe with nearly degenerate d orbitals, the splittings were mostly 1.6 to 3 times too large.", "Where the asymmetry is near 1, the signs and Vzz's axis say little.", "The remaining notes are on the crystal's structure and ground state.", "Without a U, r²SCAN can turn an insulating oxide or halide with moments into a metal.", "r²SCAN can give a metal moments that are too large, or that the real one lacks, and can choose the wrong order."], "caution": "The crystal's structure or ground state is in some doubt; see the notes after the results.", "values": {"sites": {"Ru1": {"isomer_shift_mm_per_s": -0.49, "quadrupole_coupling_mm_per_s": 1.04, "Vzz_1e21_V_per_m2": 13.5, "asymmetry": 0.94, "Vzz_axis": "at 24° to its shortest bond (to O)", "contact_hyperfine_field_T": null}, "Ru2": {"isomer_shift_mm_per_s": -0.5, "quadrupole_coupling_mm_per_s": -1.03, "Vzz_1e21_V_per_m2": -13.3, "asymmetry": 0.54, "Vzz_axis": "at 72° to its shortest bond (to O)", "contact_hyperfine_field_T": null}}, "mean_isomer_shift_mm_per_s": -0.5}, "structure": {"cell": {"a": 4.797, "b": 7.027, "c": 7.914, "alpha": 91, "beta": 92.28, "gamma": 106.51}, "sites": [["Na", "1a", 0, 0, 0], ["Ru", "1b", 0, 0, 0.5], ["Ru", "1e", 0.5, 0.5, 0], ["P", "2i", 0.0298, 0.6259, 0.7562], ["P", "2i", 0.3797, 0.7667, 0.3002], ["O", "2i", 0.1161, 0.8046, 0.6487], ["O", "2i", 0.1187, 0.3329, 0.0844], ["O", "2i", 0.1812, 0.9031, 0.2987], ["O", "2i", 0.1958, 0.5484, 0.3506], ["O", "2i", 0.2971, 0.5563, 0.7955], ["O", "2i", 0.3796, 0.1873, 0.5622], ["O", "2i", 0.4811, 0.7565, 0.12]], "relaxed_in": "r²SCAN", "starting_structure": "a calculated one from the Alexandria database"}, "ground_state": {"method": "r²SCAN", "program": "dft", "energy_above_hull_meV_per_atom": 0, "magnetic_order": "ferromagnetic"}, "notes_on_the_results": {"notes": ["At Ru1 the calculation gives a contact hyperfine field of −28.5 T, counted as positive along the crystal's net spin moment.", "At Ru2 the calculation gives a contact hyperfine field of −28.4 T, counted as positive along the crystal's net spin moment.", "By Löwdin's projections, Ru1's d orbitals hold 6.18 electrons, and dxy + dx²−y² − (dxz + dyz)/2 − dz² is +0.47, with z along the axis of Vzz; Ru2's d orbitals hold 6.24 electrons, and dxy + dx²−y² − (dxz + dyz)/2 − dz² is −0.52, with z along the axis of Vzz. These counts move charge from anions to cations, so they compare only between sites with like neighbours, and to about 0.03 electron. A positive imbalance makes Vzz more positive, but uneven p orbitals, which aren't counted, often outweigh it.", "The remaining notes are on the crystal's structure and ground state.", "The crystal's relaxation began in space group P1 with 21 atoms in the primitive cell, and ended within 0.03 Å of the higher symmetry of space group P-1.", "The ground state leaves out spin–orbit coupling, which is strong on Ru, and can change or remove the moments, and with them the order and any gap."]}, "run_times": {"this_property": ["r²SCAN single point with electric field gradients, 2 runs (21 atoms, spin-polarised): 4.4 min (385 k-points) and 4.6 min (819 k-points) on 16 vCPUs.", "r²SCAN single point (21 atoms, 384 k-points, spin-polarised): 4.9 min on 16 vCPUs (Intel Xeon).", "Together these used 3.7 vCPU-hours."]}}